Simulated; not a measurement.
{"formula": "C16H12N2O4S", "space_group": "P-1", "property": "orbital make-up of the electronic states", "method": {"name": "r²SCAN+rVV10, with Löwdin's projections of the states", "program": "our DFT code", "known_error": "In our tests on 61 crystals, our DFT code and VASP agreed within 0.05 eV on a centre and 1 point on a share nine times in ten, but another choice of orbitals often changes a share by 10 to 60% of itself, and typically moves a centre by 0.1 eV, or by 0.3 for an early metal's d and 0.7 for a metal's p."}, "notes": ["Our DFT code projects the states on free atoms' orbitals, made orthogonal by Löwdin's method, and our own script averages over energy, so counts and shares are approximate.", "A shell's centre is the mean energy of the middle 80% of its filled states, over all its element's atoms, and its marks are the means around their 10% and 90% points. Its count includes its share of the bonds, so a formally empty shell has one too.", "Energies are from the valence-band top, and states are counted down to −12 eV. A shell may have gaps between its marks, so its centre is a mean and needn't be a level. Weight in a distant band can pull a mark far out, and the centre too.", "The shares of the highest filled and the lowest empty state are means over any states that are degenerate with them. Those within 0.3 eV can differ, since a flatter band nearby can outweigh that state.", "The rest of the states lies in shells that aren't named, such as most elements' outer s, or in no orbital, as between the atoms.", "The remaining notes are on the crystal's structure and ground state.", "In a crystal of molecules, the gap in r²SCAN+rVV10 was typically 35 to 45% narrower than by G₀W₀ in our tests."], "caution": "Some of these results are doubtful; see the notes after them.", "values": {"filled_shells": {"C 2p": {"electrons_per_atom": 2.7, "centre_eV": -5.03, "lower_mark_eV": -9.5, "upper_mark_eV": -0.8}, "H 1s": {"electrons_per_atom": 0.6, "centre_eV": -6.13, "lower_mark_eV": -10.1, "upper_mark_eV": -3.4}, "O 2p": {"electrons_per_atom": 4.6, "centre_eV": -3.74, "lower_mark_eV": -7.8, "upper_mark_eV": -0.8}, "N 2p": {"electrons_per_atom": 3.5, "centre_eV": -6.51, "lower_mark_eV": -11.0, "upper_mark_eV": -1.1}, "S 3p": {"electrons_per_atom": 3.7, "centre_eV": -3.35, "lower_mark_eV": -7.2, "upper_mark_eV": -0.8}}, "shares_within_0.3_eV_of_the_valence_band_top_percent": {"C 2p": 56, "N 2p": 22, "O 2p": 20, "the rest": 2}, "shares_within_0.3_eV_of_the_conduction_band_bottom_percent": {"C 2p": 69, "O 2p": 14, "N 2p": 7, "S 3p": 3, "H 1s": 3, "the rest": 4}, "shares_of_the_highest_filled_state_percent": {"C 2p": 58, "N 2p": 24, "O 2p": 16, "S 3p": 1, "the rest": 2}, "shares_of_the_lowest_empty_state_percent": {"C 2p": 69, "O 2p": 13, "N 2p": 8, "H 1s": 3, "S 3p": 3, "the rest": 4}}, "structure": {"cell": {"a": 4.787, "b": 11.511, "c": 13.267, "alpha": 106.44, "beta": 99.32, "gamma": 99.31}, "sites": [["C", "2i", 0.039, 0.1986, 0.1993], ["C", "2i", 0.0425, 0.2488, 0.8666], ["C", "2i", 0.108, 0.2156, 0.7608], ["C", "2i", 0.1372, 0.6628, 0.1046], ["C", "2i", 0.1526, 0.1622, 0.291], ["C", "2i", 0.156, 0.1929, 0.9425], ["C", "2i", 0.1852, 0.6489, 0.2881], ["C", "2i", 0.2319, 0.1271, 0.4671], ["C", "2i", 0.2451, 0.6092, 0.1862], ["C", "2i", 0.2913, 0.6024, 0.3691], ["C", "2i", 0.3222, 0.077, 0.2957], ["C", "2i", 0.3192, 0.0927, 0.92], ["C", "2i", 0.3652, 0.0564, 0.396], ["C", "2i", 0.4197, 0.5224, 0.166], ["C", "2i", 0.4706, 0.5234, 0.7539], ["C", "2i", 0.4634, 0.5165, 0.3475], ["H", "2i", 0.026, 0.7024, 0.9481], ["H", "2i", 0.2313, 0.1327, 0.5499], ["H", "2i", 0.2481, 0.0356, 0.8362], ["H", "2i", 0.2409, 0.6356, 0.4474], ["H", "2i", 0.2896, 0.0375, 0.9736], ["H", "2i", 0.3307, 0.5885, 0.7689], ["H", "2i", 0.4203, 0.1963, 0.1442], ["H", "2i", 0.4044, 0.0281, 0.2285], ["H", "2i", 0.4495, 0.5193, 0.5896], ["H", "2i", 0.4701, 0.4933, 0.0871], ["H", "2i", 0.4495, 0.8668, 0.0658], ["H", "2i", 0.4891, -0.0087, 0.4135], ["O", "2i", 0.0221, 0.7353, 0.3137], ["O", "2i", 0.1915, 0.7663, 0.8128], ["O", "2i", 0.206, 0.633, 0.0148], ["O", "2i", 0.2669, 0.1478, 0.7281], ["N", "2i", 0.105, 0.232, 0.0401], ["N", "2i", 0.2003, 0.1876, 0.1222], ["S", "2i", 0.0488, 0.2166, 0.4109]], "relaxed_in": "r²SCAN+rVV10", "starting_structure": "a measured one from the Crystallography Open Database"}, "ground_state": {"method": "r²SCAN+rVV10", "program": "our DFT code", "energy_above_hull_meV_per_atom": 248, "magnetic_order": "none"}, "notes_on_the_results": {"notes": ["What a shell has below the lowest energy that is counted, as in the 2s bands of N, O and F, is left out, so its count can be short. That limit may run through a band here, so the marks and centres of H 1s and N 2p may depend on it."]}, "run_times": {"this_property": ["Our DFT code, r²SCAN+rVV10 single point with density of states (70 atoms, 54 k-points, 360-point k-mesh for the density of states): 9.1 min on 16 vCPUs (Intel Xeon)."]}}